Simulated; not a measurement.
{"formula": "HfZn3", "space_group": "R-3m", "property": "orbital make-up of the electronic states", "method": {"name": "r²SCAN, with Löwdin's projections of the states", "program": "our DFT code", "known_error": "In our tests on 61 crystals, our DFT code and VASP agreed within 0.05 eV on a centre and 1 point on a share nine times in ten, but another choice of orbitals often changes a share by 10 to 60% of itself, and typically moves a centre by 0.1 eV, or by 0.3 for an early metal's d and 0.7 for a metal's p."}, "notes": ["Our DFT code projects the states on free atoms' orbitals, made orthogonal by Löwdin's method, and our own script averages over energy, so counts and shares are approximate.", "A shell's centre is the mean energy of the middle 80% of its filled states, over all its element's atoms, and its marks are the means around their 10% and 90% points. Its count includes its share of the bonds, so a formally empty shell has one too.", "In our tests against measurement (in arXiv:1505.05245 and arXiv:2007.11150), r²SCAN put the d states of Zn and Cd 1.6 to 3.2 eV too high.", "Energies are from the Fermi level, and states are counted down to −17 eV. A shell may have gaps between its marks, so its centre is a mean and needn't be a level. Weight in a distant band can pull a mark far out, and the centre too.", "Densities of states are of both spins, and are converged to about 5%, except beside narrow peaks and in dips. Those at the Fermi level are averaged over about 0.1 eV, so beside a steep edge they take in its tail.", "The rest of the states lies in shells that aren't named, such as most elements' outer s, or in no orbital, as between the atoms. Most metals' empty p shells aren't projected on, so their neighbours' counts and shares take in part of that weight.", "These states are calculated without spin–orbit coupling, which would split Hf 5d."], "caution": "The crystal's structure or ground state is in some doubt; see the notes after the results.", "values": {"filled_shells": {"Hf 5d": {"electrons_per_atom": 4.1, "centre_eV": -2.01, "lower_mark_eV": -6.2, "upper_mark_eV": -0.4}, "Zn 3d": {"electrons_per_atom": 9.9, "centre_eV": -7.39, "lower_mark_eV": -7.9, "upper_mark_eV": -6.9}}, "states_at_the_fermi_level_per_eV_per_atom": 0.38, "mean_states_per_eV_per_atom_in_ranges_from_the_fermi_level": {"−1.5 to 0 eV": 0.54, "−0.3 to 0 eV": 0.34, "0 to 0.3 eV": 0.41, "0 to 1.5 eV": 0.34}, "shares_at_the_fermi_level_percent": {"Hf 5d": 66, "Zn 3d": 3, "the rest": 31}, "states_at_the_fermi_level_per_eV_per_atom_of_its_element": {"Hf 5d": 1.01, "Zn 3d": 0.014}}, "structure": {"cell": {"a": 5.708, "c": 20.098}, "sites": [["Hf", "3a", 0, 0, 0], ["Hf", "6c", 0, 0, 0.218], ["Zn", "9e", 0.5, 0, 0], ["Zn", "18h", 0.1583, 0.8417, 0.5562]], "relaxed_in": "r²SCAN", "starting_structure": "a calculated one from the Alexandria database"}, "ground_state": {"method": "r²SCAN", "program": "our DFT code", "energy_above_hull_meV_per_atom": 17, "magnetic_order": "none"}, "notes_on_the_results": {"notes": ["Within 1.5 eV of the Fermi level the density of states, per eV and atom and averaged over about 0.1 eV, is highest (0.82) at −0.75 eV. It stays above half of that from −1.53 to −0.33 eV, which reaches beyond those 1.5 eV. Within 1.5 eV of the Fermi level it is lowest (0.26) at +0.70 eV.", "The remaining notes are on the crystal's structure and ground state.", "Another structure of this formula, one from the Materials Project in space group P6_3/mmc, lies 9 meV per atom below the crystal."]}, "run_times": {"this_property": ["Our DFT code, r²SCAN single point with density of states (12 atoms, 8×8×8 k-mesh, 14×14×14 k-mesh for the density of states): 64 s on 16 vCPUs (Intel Xeon)."]}}